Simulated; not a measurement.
{"formula": "CsVCl3", "space_group": "P6_3/mmc", "property": "electric field gradients and quadrupole couplings", "method": {"name": "r²SCAN+U+rVV10 (U = 1 eV on V)", "program": "dft", "known_error": "In our tests on 74 crystals, none a known magnet or with a U, 83 quadrupole couplings lay typically 10% from the measured ones, but small ones can be far off, and in four salts with nearly degenerate d orbitals Fe's Mössbauer splittings were mostly 1.6 to 3 times too large."}, "notes": ["The gradients are for atoms at rest. Vzz is the tensor's principal value of largest size. A coupling is the size of eQVzz/h, for the isotope's tabulated quadrupole moment Q (Stone, IAEA, INDC(NDS)-0833, 2021).", "The gradients are those of the magnetic state, whose order, uneven filling of the orbitals or slight distortion can give a site a gradient or an asymmetry that the structure's symmetry forbids. Where it makes a site's atoms differ, the largest is given. An NQR line leaves out the hyperfine field of that order, which would split it.", "The remaining notes are on the crystal's structure and ground state.", "In our tests on five chlorides and bromides, the gap in r²SCAN with a U was up to 1.5 eV too narrow.", "r²SCAN+U+rVV10 can choose the wrong magnetic order, or give one to a crystal that really has none."], "values": {"sites": {"Cs": {"Vzz_1e21_V_per_m2": 3.14, "asymmetry": 0.0, "isotope": "133Cs", "quadrupole_coupling_size_MHz": 0.26, "highest_NQR_line_MHz": 0.056}, "V": {"Vzz_1e21_V_per_m2": -0.29, "asymmetry": 0.0, "isotope": "51V", "quadrupole_coupling_size_MHz": 0.363, "highest_NQR_line_MHz": 0.078}, "Cl": {"Vzz_1e21_V_per_m2": -6.16, "asymmetry": 0.45, "Vzz_axis": "at right angles to c", "isotope": "35Cl", "quadrupole_coupling_size_MHz": 12.2, "highest_NQR_line_MHz": 6.29}}}, "structure": {"cell": {"a": 7.182, "c": 6.005}, "sites": [["Cs", "2c", "1/3", "2/3", 0.25], ["V", "2a", 0, 0, 0], ["Cl", "6h", 0.8404, 0.6808, 0.25]], "relaxed_in": "r²SCAN+U+rVV10 (U = 1 eV on V)", "starting_structure": "a measured one from the Crystallography Open Database"}, "ground_state": {"method": "r²SCAN+U+rVV10", "program": "dft", "energy_above_hull_meV_per_atom": 0, "magnetic_order": "antiferromagnetic"}, "notes_on_the_results": {"notes": ["By Löwdin's projections, Cl's p orbital along the axis of Vzz holds 1.88 electrons, and the two across it 1.80 each on average. These counts move charge from anions to cations, so they compare only between sites with like neighbours, and to about 0.03 electron. In our tests an imbalance of under 0.2 electron followed the gradient poorly.", "The remaining notes are on the crystal's structure and ground state.", "An estimate puts this formula's other structure higher. It rests on a stored DFT result in the DFT code's r²SCAN+U, shifted by a fit to the scale of the DFT code's r²SCAN+U+rVV10. Only the shift depends on a structure that a learned potential relaxed."]}, "run_times": {"this_property": ["r²SCAN+U+rVV10 single point with electric field gradients (20 atoms, 72 k-points, spin-polarised): 23 s on 16 vCPUs (AMD EPYC).", "r²SCAN+U+rVV10 single point (20 atoms, 72 k-points, spin-polarised): 27 s on 16 vCPUs (AMD EPYC).", "Together these used 13 vCPU-minutes."]}}